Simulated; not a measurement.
{"material": "amorphous Mg₀.₉Ge₀.₁O₁.₁ on InGaAs₂", "family": "amorphous insulators on silicon, germanium and other cubic channels", "design": {"channel": "InGaAs2", "host": "Mg", "guest": "Ge", "share": 0.1, "nitrogen": 0}, "what": "one periodic stack of amorphous Mg₀.₉Ge₀.₁O₁.₁ and InGaAs₂(001), with two interfaces", "formula": "Ga24In24Mg76As40Ge8O104", "method": "A stack is periodic, with two abrupt interfaces on InGaAs₂(001), and has no native oxide, interlayer, hydrogen or fixed charge. Both of the channel's faces end in Ga and In. The insulator has just enough extra anions to take the electrons of the faces' cut bonds. The channel is an unstrained, ordered cell of eight atoms, and not a random alloy. The insulator was melted and quenched between the faces by the learned potential PET-MAD, with every mass set to 25 u, under restraints that keep the channel whole, its back bonds free of anions, the anions apart and the film unpolarised. Then r²SCAN relaxed it for up to about eight steps at one k-point, with the channel's inner planes held, and lined up the two sides by the potentials at their atoms. The insulator's edges are medians over 6 cells of the glass alone, which PET-MAD quenched and r²SCAN relaxed. They are from PBE0 with 1/ε∞ of exact exchange, in one snapshot of PET-MAD's zero-point and 300 K vibrations. The channel's edges are HSE06's at r²SCAN's lattice, with the valence edge raised as spin–orbit coupling raises r²SCAN's. The code is our DFT code, but for the channel's lattice and spin–orbit shift and the glass's ε∞, which are VASP's.", "check_against_measurements": {"summary": "This method failed its check, against internal photoemission from one group on 12 channels and photoemission from seven groups on silicon. Between channels, a change in the insulator's conduction edge over the channel's valence edge was 0.68 eV off (root mean square), where 0.5 was allowed and predicting no change gives 0.70. A change of insulator was 0.69 eV off for electrons, against 0.64, and 0.87 for holes, against 0.92. Without silica, both were about twice as far off as predicting no change. Against internal photoemission, the conduction edges of insulators other than silica lay 0.5 eV too low on silicon, on average, and 0.5 eV too high on germanium. Barriers for holes were 0.7 eV too high on average, and Al₂O₃'s and HfO₂'s on silicon 0.9 to 2.3 eV too high. Nine of the alloy channels weren't compared, SiGe among them. The channel's gap, which the barrier for electrons subtracts, is unchecked, as are the density, the permittivity and the bonds.", "properties": {}}, "caveats": ["The potential feels no long-range field, and it sets where the ions near the interface end up, and so the interface's dipole. Melting eight pairs again in r²SCAN moved their mean barriers by up to 0.7 eV, and the standard errors leave that out.", "A stack has a gap if r²SCAN gives it over 0.3 eV at its one k-point. The others are averaged in, and the mean is unsound if they are the majority.", "By our own rule, a cell is partly crystallised if its cations' strongest Bragg peak is over half a perfect crystal's. Glassy ones have 0.15 to 0.4 of it, and some lie between.", "The hybrid's gaps of these glasses can miss those of real films by about 2 eV either way. Silica's is 9.9 eV against a measured 8.9 (Afanas'ev and Stesmans, 2000)."], "this_stack": {"electron_barrier_ev": 1.605, "hole_barrier_ev": 3.617, "r2scan_gap_at_one_k_point_ev": 1.435}, "mean_of_all_stacks": {"electron_barrier_ev": 2.107, "hole_barrier_ev": 3.115, "percent_with_a_gap": 90.0}, "partly_crystallised": false, "strongest_bragg_peak_of_the_cations": 0.161, "mean_atom_of_the_channel_faces": {"bonds_to_insulator_anions": 2.25, "bonds_to_insulator_cations": 0.625, "bonds_along_the_face": 0.0, "share_with_under_four_bonds": 0.0}, "largest_force_left_ev_angstrom": 0.069, "quench_ps": 13.8, "structure_from_learned_potential": {"lattice_angstrom": [[11.782, 0.0, 0.0], [0.0, 11.782, 0.0], [0.0, 0.0, 33.312]], "sites_fractional": [["Ga", 0.0008, 0.988, 0.4519], ["In", 0.29, 0.275, 0.4367], ["Ga", 0.008, 0.5249, 0.441], ["In", 0.2392, 0.737, 0.438], ["Ga", 0.5398, 0.9825, 0.4534], ["In", 0.7229, 0.256, 0.4457], ["Ga", 0.479, 0.4995, 0.4317], ["In", 0.7629, 0.7902, 0.4443], ["As", 0.111, 0.3721, 0.4019], ["As", 0.405, 0.1233, 0.3987], ["As", 0.1142, 0.8841, 0.4002], ["As", 0.3808, 0.6358, 0.3909], ["As", 0.6105, 0.3781, 0.3945], ["As", 0.8863, 0.1334, 0.4066], ["As", 0.618, 0.8792, 0.3951], ["As", 0.8827, 0.6408, 0.3989], ["Ga", 0.9996, 0.25, 0.3561], ["In", 0.2569, 0.0099, 0.3555], ["Ga", 0.0012, 0.753, 0.3537], ["In", 0.2421, 0.494, 0.3535], ["Ga", 0.4975, 0.2486, 0.3513], ["In", 0.7587, 0.0105, 0.3552], ["Ga", 0.5052, 0.756, 0.3509], ["In", 0.7556, 0.5076, 0.3543], ["As", 0.1151, 0.125, 0.3095], ["As", 0.385, 0.375, 0.3095], ["As", 0.1151, 0.625, 0.3095], ["As", 0.385, 0.875, 0.3095], ["As", 0.6151, 0.125, 0.3095], ["As", 0.885, 0.375, 0.3095], ["As", 0.6151, 0.625, 0.3095], ["As", 0.885, 0.875, 0.3095], ["Ga", 0.0, 0.0, 0.2653], ["In", 0.25, 0.25, 0.2653], ["Ga", 0.0, 0.5, 0.2653], ["In", 0.25, 0.75, 0.2653], ["Ga", 0.5, 0.0, 0.2653], ["In", 0.75, 0.25, 0.2653], ["Ga", 0.5, 0.5, 0.2653], ["In", 0.75, 0.75, 0.2653], ["As", 0.1151, 0.375, 0.221], ["As", 0.385, 0.125, 0.221], ["As", 0.1151, 0.875, 0.221], ["As", 0.385, 0.625, 0.221], ["As", 0.6151, 0.375, 0.221], ["As", 0.885, 0.125, 0.221], ["As", 0.6151, 0.875, 0.221], ["As", 0.885, 0.625, 0.221], ["Ga", 0.0, 0.25, 0.1768], ["In", 0.25, 0.0, 0.1768], ["Ga", 0.0, 0.75, 0.1768], ["In", 0.25, 0.5, 0.1768], ["Ga", 0.5, 0.25, 0.1768], ["In", 0.75, 0.0, 0.1768], ["Ga", 0.5, 0.75, 0.1768], ["In", 0.75, 0.5, 0.1768], ["As", 0.1151, 0.125, 0.1326], ["As", 0.385, 0.375, 0.1326], ["As", 0.1151, 0.625, 0.1326], ["As", 0.385, 0.875, 0.1326], ["As", 0.6151, 0.125, 0.1326], ["As", 0.885, 0.375, 0.1326], ["As", 0.6151, 0.625, 0.1326], ["As", 0.885, 0.875, 0.1326], ["Ga", 0.9967, 0.0091, 0.0883], ["In", 0.2549, 0.2461, 0.0855], ["Ga", 0.9994, 0.5047, 0.0889], ["In", 0.2513, 0.7479, 0.0877], ["Ga", 0.5055, 0.9982, 0.0864], ["In", 0.7435, 0.2568, 0.0881], ["Ga", 0.4959, 0.5056, 0.0892], ["In", 0.7431, 0.7583, 0.0878], ["As", 0.1263, 0.3899, 0.0415], ["As", 0.4065, 0.1305, 0.0399], ["As", 0.1273, 0.8909, 0.0455], ["As", 0.3811, 0.6185, 0.0415], ["As", 0.6239, 0.404, 0.0444], ["As", 0.8829, 0.1394, 0.0444], ["As", 0.6211, 0.8821, 0.0374], ["As", 0.8865, 0.635, 0.048], ["Ga", 0.9729, 0.3057, 0.004], ["In", 0.2829, 0.9863, 0.9989], ["Ga", 0.0005, 0.7668, 0.008], ["In", 0.2765, 0.4724, 0.9876], ["Ga", 0.5297, 0.2743, 0.9991], ["In", 0.7847, 0.9958, 0.9945], ["Ga", 0.4968, 0.7481, 0.9979], ["In", 0.7459, 0.5443, 0.9951], ["O", 0.3743, 0.7855, 0.8379], ["Mg", 0.1046, 0.7208, 0.8778], ["O", 0.9421, 0.3882, 0.657], ["O", 0.6223, 0.411, 0.8021], ["Mg", 0.7645, 0.0284, 0.4974], ["O", 0.2662, 0.9997, 0.8571], ["O", 0.1654, 0.0392, 0.73], ["Ge", 0.2607, 0.8792, 0.8261], ["Mg", 0.036, 0.4903, 0.6194], ["Mg", 0.2463, 0.5515, 0.5825], ["Mg", 0.27, 0.0441, 0.4981], ["O", 0.3408, 0.6562, 0.6146], ["Mg", 0.5617, 0.1224, 0.7435], ["Mg", 0.8287, 0.0921, 0.5784], ["O", 0.8734, 0.7814, 0.8111], ["Mg", 0.9605, 0.2074, 0.6676], ["Ge", 0.8994, 0.4865, 0.6958], ["O", 0.9834, 0.2236, 0.958], ["Mg", 0.7678, 0.8277, 0.6083], ["Mg", 0.2731, 0.3052, 0.6385], ["Mg", 0.4817, 0.7531, 0.6063], ["Mg", 0.6027, 0.6824, 0.5157], ["Mg", 0.7864, 0.3656, 0.6177], ["Mg", 0.4423, 0.1696, 0.6738], ["O", 0.8082, 0.5854, 0.6775], ["Mg", 0.221, 0.0892, 0.677], ["O", 0.8382, 0.7055, 0.5781], ["O", 0.5108, 0.3098, 0.5453], ["O", 0.0794, 0.6773, 0.9701], ["O", 0.3759, 0.8378, 0.9732], ["O", 0.0093, 0.7981, 0.7251], ["Ge", 0.7032, 0.1627, 0.6613], ["O", 0.6378, 0.7282, 0.6267], ["O", 0.6814, 0.0699, 0.7012], ["O", 0.3977, 0.3319, 0.9724], ["O", 0.8188, 0.6331, 0.9443], ["Mg", 0.0318, 0.1595, 0.5283], ["Mg", 0.0254, 0.4343, 0.5367], ["O", 0.4267, 0.7701, 0.7242], ["O", 0.7334, 0.2991, 0.6807], ["Mg", 0.3237, 0.5326, 0.6548], ["O", 0.229, 0.6024, 0.8604], ["O", 0.2116, 0.1843, 0.7913], ["O", 0.9602, 0.5768, 0.8024], ["Mg", 0.1245, 0.1855, 0.9343], ["Mg", 0.502, 0.3062, 0.7836], ["O", 0.421, 0.3923, 0.6429], ["Mg", 0.5812, 0.8391, 0.8612], ["Mg", 0.1083, 0.9272, 0.5496], ["O", 0.7732, 0.0716, 0.9395], ["Mg", 0.2863, 0.3297, 0.5286], ["Mg", 0.2592, 0.7962, 0.6335], ["O", 0.3204, 0.1412, 0.6315], ["Mg", 0.8078, 0.2464, 0.736], ["Mg", 0.5828, 0.5655, 0.8275], ["O", 0.1065, 0.862, 0.6112], ["O", 0.7348, 0.8227, 0.8909], ["Mg", 0.375, 0.0185, 0.5947], ["Mg", 0.3697, 0.8419, 0.5214], ["Mg", 0.6826, 0.0505, 0.8911], ["O", 0.5862, 0.5371, 0.7098], ["Mg", 0.9624, 0.4154, 0.7868], ["Ge", 0.0527, 0.7016, 0.6878], ["Mg", 0.2383, 0.7329, 0.959], ["Mg", 0.6896, 0.6666, 0.908], ["Ge", 0.226, 0.3325, 0.799], ["Mg", 0.0043, 0.716, 0.5871], ["O", 0.2393, 0.2538, 0.6966], ["O", 0.4321, 0.042, 0.7119], ["Mg", 0.7197, 0.2797, 0.8256], ["Mg", 0.8049, 0.3003, 0.5366], ["O", 0.5713, 0.1656, 0.638], ["O", 0.221, 0.0383, 0.9426], ["O", 0.7623, 0.6951, 0.4962], ["Mg", 0.8672, 0.7951, 0.9315], ["Mg", 0.4915, 0.8918, 0.6911], ["O", 0.9491, 0.499, 0.4908], ["Mg", 0.9149, 0.1819, 0.8658], ["O", 0.1954, 0.4489, 0.6265], ["O", 0.0171, 0.6499, 0.6405], ["O", 0.5202, 0.57, 0.48], ["O", 0.1973, 0.7375, 0.6836], ["Mg", 0.7587, 0.0363, 0.794], ["Mg", 0.8098, 0.2383, 0.9487], ["Mg", 0.8777, 0.4386, 0.8746], ["O", 0.636, 0.2613, 0.9604], ["O", 0.8751, 0.9145, 0.4743], ["O", 0.7647, 0.5714, 0.8586], ["O", 0.8849, 0.4233, 0.57], ["Mg", 0.5799, 0.433, 0.5122], ["Mg", 0.1137, 0.9576, 0.8998], ["O", 0.7267, 0.3756, 0.4929], ["O", 0.1917, 0.3402, 0.8488], ["O", 0.5054, 0.0652, 0.5577], ["O", 0.1968, 0.667, 0.7683], ["O", 0.533, 0.6526, 0.8812], ["O", 0.0247, 0.7934, 0.5337], ["O", 0.8475, 0.4195, 0.7405], ["O", 0.7359, 0.2347, 0.5829], ["O", 0.9945, 0.0372, 0.5773], ["Mg", 0.0408, 0.7293, 0.7839], ["Mg", 0.4868, 0.5538, 0.9292], ["O", 0.092, 0.5749, 0.5631], ["Mg", 0.6225, 0.3017, 0.9043], ["Mg", 0.7131, 0.5961, 0.5986], ["Mg", 0.8021, 0.5369, 0.5165], ["O", 0.7019, 0.1839, 0.7752], ["Mg", 0.3586, 0.561, 0.4986], ["O", 0.6179, 0.1249, 0.4741], ["Mg", 0.4858, 0.1701, 0.5107], ["Mg", 0.3231, 0.0667, 0.7605], ["O", 0.9886, 0.8406, 0.8945], ["O", 0.7567, 0.9419, 0.5609], ["O", 0.3211, 0.5174, 0.7114], ["Mg", 0.3525, 0.9519, 0.9098], ["Mg", 0.5785, 0.1983, 0.5821], ["Mg", 0.4742, 0.1119, 0.8507], ["O", 0.512, 0.9751, 0.8855], ["O", 0.8802, 0.4185, 0.9799], ["Mg", 0.9668, 0.5531, 0.951], ["O", 0.8444, 0.9543, 0.7517], ["O", 0.3632, 0.4229, 0.4612], ["Mg", 0.8567, 0.8065, 0.5282], ["O", 0.0627, 0.073, 0.6569], ["O", 0.72, 0.6366, 0.7813], ["O", 0.326, 0.1991, 0.4951], ["O", 0.4552, 0.1439, 0.7918], ["O", 0.4807, 0.4026, 0.9021], ["O", 0.8917, 0.3203, 0.8265], ["O", 0.586, 0.6432, 0.9656], ["Mg", 0.2639, 0.7913, 0.7347], ["O", 0.8357, 0.1264, 0.6399], ["O", 0.0284, 0.5609, 0.7121], ["O", 0.0982, 0.0353, 0.4939], ["O", 0.7918, 0.3088, 0.8956], ["Mg", 0.3549, 0.3584, 0.7195], ["Mg", 0.1761, 0.5283, 0.7383], ["Mg", 0.4506, 0.6057, 0.7333], ["Mg", 0.4991, 0.4349, 0.5896], ["O", 0.8184, 0.0458, 0.8487], ["O", 0.2728, 0.9555, 0.5497], ["O", 0.3284, 0.5949, 0.9417], ["O", 0.6177, 0.8755, 0.8026], ["Mg", 0.7804, 0.9361, 0.6975], ["O", 0.0113, 0.5195, 0.8965], ["Ge", 0.8309, 0.6387, 0.8173], ["O", 0.4048, 0.8859, 0.6337], ["Mg", 0.4725, 0.8037, 0.7826], ["Mg", 0.0039, 0.9888, 0.7325], ["O", 0.3139, 0.9049, 0.7775], ["O", 0.8653, 0.1522, 0.5198], ["Mg", 0.5775, 0.3992, 0.674], ["Mg", 0.5943, 0.9301, 0.544], ["O", 0.0685, 0.1235, 0.8826], ["O", 0.5073, 0.7883, 0.5487], ["O", 0.124, 0.8213, 0.8263], ["O", 0.6459, 0.5479, 0.5473], ["Mg", 0.2086, 0.1606, 0.8533], ["Mg", 0.1212, 0.206, 0.7395], ["Mg", 0.3077, 0.6311, 0.8104], ["Mg", 0.7356, 0.8101, 0.7661], ["O", 0.2344, 0.8119, 0.9064], ["Mg", 0.3485, 0.6918, 0.8874], ["O", 0.4651, 0.6273, 0.7911], ["O", 0.3522, 0.3869, 0.7803], ["O", 0.2816, 0.7125, 0.5011], ["Mg", 0.1106, 0.6676, 0.5124], ["Mg", 0.1628, 0.4673, 0.885], ["O", 0.1209, 0.3, 0.5349], ["O", 0.6156, 0.1897, 0.8623], ["O", 0.6433, 0.9051, 0.4874], ["O", 0.502, 0.2801, 0.7186], ["Mg", 0.6652, 0.6703, 0.6832], ["Ge", 0.0065, 0.9692, 0.6254], ["Mg", 0.8657, 0.8869, 0.8577], ["O", 0.8955, 0.8603, 0.983], ["O", 0.6671, 0.8207, 0.709], ["Mg", 0.6872, 0.4917, 0.754], ["O", 0.4024, 0.956, 0.4783], ["O", 0.6448, 0.4552, 0.622], ["O", 0.3569, 0.1954, 0.8884], ["O", 0.1189, 0.3855, 0.7656], ["O", 0.1291, 0.6103, 0.4579], ["Ge", 0.366, 0.3162, 0.9187], ["O", 0.3506, 0.475, 0.5483], ["O", 0.9604, 0.1841, 0.7252], ["O", 0.883, 0.9018, 0.6455], ["O", 0.2224, 0.3594, 0.929]]}, "structure_after_r2scan": {"lattice_angstrom": [[11.782, 0.0, 0.0], [0.0, 11.782, 0.0], [0.0, 0.0, 33.312]], "sites_fractional": [["Ga", 0.9969, 0.9672, 0.4524], ["In", 0.2836, 0.2594, 0.4379], ["Ga", 0.9987, 0.5158, 0.4412], ["In", 0.2416, 0.7224, 0.4411], ["Ga", 0.5319, 0.9631, 0.4539], ["In", 0.7191, 0.2361, 0.4459], ["Ga", 0.4762, 0.483, 0.4339], ["In", 0.7543, 0.7748, 0.445], ["As", 0.1057, 0.3621, 0.4033], ["As", 0.402, 0.1149, 0.3986], ["As", 0.1158, 0.8704, 0.4014], ["As", 0.3843, 0.6264, 0.3931], ["As", 0.6095, 0.3664, 0.396], ["As", 0.8856, 0.1214, 0.4075], ["As", 0.6143, 0.8692, 0.395], ["As", 0.8769, 0.6331, 0.3987], ["Ga", 0.9955, 0.2446, 0.3561], ["In", 0.2516, 0.0036, 0.3561], ["Ga", 0.9987, 0.748, 0.3543], ["In", 0.2392, 0.4905, 0.3554], ["Ga", 0.4934, 0.2442, 0.3518], ["In", 0.7545, 0.0044, 0.3559], ["Ga", 0.5, 0.7499, 0.351], ["In", 0.7492, 0.5005, 0.3547], ["As", 0.1151, 0.125, 0.3095], ["As", 0.385, 0.375, 0.3095], ["As", 0.1151, 0.625, 0.3095], ["As", 0.385, 0.875, 0.3095], ["As", 0.6151, 0.125, 0.3095], ["As", 0.885, 0.375, 0.3095], ["As", 0.6151, 0.625, 0.3095], ["As", 0.885, 0.875, 0.3095], ["Ga", 0.0, 0.0, 0.2653], ["In", 0.25, 0.25, 0.2653], ["Ga", 0.0, 0.5, 0.2653], ["In", 0.25, 0.75, 0.2653], ["Ga", 0.5, 0.0, 0.2653], ["In", 0.75, 0.25, 0.2653], ["Ga", 0.5, 0.5, 0.2653], ["In", 0.75, 0.75, 0.2653], ["As", 0.1151, 0.375, 0.221], ["As", 0.385, 0.125, 0.221], ["As", 0.1151, 0.875, 0.221], ["As", 0.385, 0.625, 0.221], ["As", 0.6151, 0.375, 0.221], ["As", 0.885, 0.125, 0.221], ["As", 0.6151, 0.875, 0.221], ["As", 0.885, 0.625, 0.221], ["Ga", 0.0, 0.25, 0.1768], ["In", 0.25, 0.0, 0.1768], ["Ga", 0.0, 0.75, 0.1768], ["In", 0.25, 0.5, 0.1768], ["Ga", 0.5, 0.25, 0.1768], ["In", 0.75, 0.0, 0.1768], ["Ga", 0.5, 0.75, 0.1768], ["In", 0.75, 0.5, 0.1768], ["As", 0.1151, 0.125, 0.1326], ["As", 0.385, 0.375, 0.1326], ["As", 0.1151, 0.625, 0.1326], ["As", 0.385, 0.875, 0.1326], ["As", 0.6151, 0.125, 0.1326], ["As", 0.885, 0.375, 0.1326], ["As", 0.6151, 0.625, 0.1326], ["As", 0.885, 0.875, 0.1326], ["Ga", 0.9973, 0.007, 0.0884], ["In", 0.2553, 0.2443, 0.0852], ["Ga", 0.0035, 0.4993, 0.0884], ["In", 0.2536, 0.7443, 0.0879], ["Ga", 0.5053, 0.9946, 0.0867], ["In", 0.7449, 0.2546, 0.0879], ["Ga", 0.4984, 0.5022, 0.0883], ["In", 0.7443, 0.7554, 0.0883], ["As", 0.1253, 0.382, 0.0402], ["As", 0.4037, 0.1218, 0.0402], ["As", 0.1248, 0.8834, 0.0462], ["As", 0.3771, 0.6091, 0.0411], ["As", 0.624, 0.3968, 0.0431], ["As", 0.8804, 0.132, 0.044], ["As", 0.6146, 0.8703, 0.0378], ["As", 0.8861, 0.629, 0.0495], ["Ga", 0.968, 0.3, 0.0029], ["In", 0.2835, 0.9713, 0.9998], ["Ga", 0.0014, 0.7556, 0.0082], ["In", 0.2773, 0.4601, 0.9856], ["Ga", 0.5296, 0.2588, 0.9999], ["In", 0.7792, 0.978, 0.9975], ["Ga", 0.493, 0.7321, 0.9965], ["In", 0.7484, 0.5396, 0.9959], ["O", 0.3756, 0.7593, 0.8386], ["Mg", 0.094, 0.684, 0.8778], ["O", 0.9368, 0.3339, 0.6596], ["O", 0.6103, 0.379, 0.8035], ["Mg", 0.755, 0.0131, 0.4936], ["O", 0.2606, 0.9727, 0.8575], ["O", 0.1491, 0.0088, 0.7344], ["Ge", 0.2594, 0.8497, 0.8268], ["Mg", 0.0154, 0.4514, 0.6178], ["Mg", 0.2344, 0.5188, 0.5837], ["Mg", 0.2655, 0.0186, 0.4972], ["O", 0.3366, 0.6173, 0.6164], ["Mg", 0.5347, 0.0922, 0.7438], ["Mg", 0.8229, 0.0434, 0.5814], ["O", 0.8693, 0.7486, 0.8108], ["Mg", 0.9316, 0.1531, 0.6705], ["Ge", 0.8936, 0.4419, 0.6946], ["O", 0.9725, 0.2065, 0.9593], ["Mg", 0.7659, 0.7765, 0.6082], ["Mg", 0.2412, 0.2687, 0.6408], ["Mg", 0.4787, 0.7174, 0.6072], ["Mg", 0.6001, 0.6516, 0.5181], ["Mg", 0.7759, 0.3282, 0.6262], ["Mg", 0.4152, 0.1572, 0.6721], ["O", 0.7942, 0.5126, 0.6656], ["Mg", 0.2165, 0.0503, 0.6818], ["O", 0.8369, 0.6586, 0.575], ["O", 0.5229, 0.2803, 0.5476], ["O", 0.0814, 0.6644, 0.9716], ["O", 0.3743, 0.8277, 0.9719], ["O", 0.9951, 0.7609, 0.7263], ["Ge", 0.6743, 0.1068, 0.6668], ["O", 0.6337, 0.6819, 0.6269], ["O", 0.6235, 0.0007, 0.7006], ["O", 0.3974, 0.3133, 0.9732], ["O", 0.818, 0.6283, 0.9452], ["Mg", 0.0191, 0.1237, 0.5307], ["Mg", 0.014, 0.4064, 0.5369], ["O", 0.4224, 0.7503, 0.7216], ["O", 0.724, 0.2398, 0.6846], ["Mg", 0.3089, 0.4921, 0.6557], ["O", 0.2278, 0.5736, 0.8594], ["O", 0.1971, 0.1561, 0.7937], ["O", 0.9561, 0.5441, 0.8035], ["Mg", 0.0912, 0.1207, 0.9378], ["Mg", 0.4876, 0.276, 0.7853], ["O", 0.3995, 0.3446, 0.6466], ["Mg", 0.5674, 0.8097, 0.8594], ["Mg", 0.1081, 0.8959, 0.5494], ["O", 0.77, 0.0355, 0.9393], ["Mg", 0.2623, 0.2934, 0.5318], ["Mg", 0.2567, 0.7593, 0.6345], ["O", 0.2958, 0.1096, 0.6307], ["Mg", 0.7987, 0.2135, 0.74], ["Mg", 0.5758, 0.5391, 0.8266], ["O", 0.1149, 0.8271, 0.6097], ["O", 0.7251, 0.8088, 0.8898], ["Mg", 0.3664, 0.9917, 0.5946], ["Mg", 0.3661, 0.813, 0.5218], ["Mg", 0.6754, 0.0105, 0.891], ["O", 0.5797, 0.5008, 0.7101], ["Mg", 0.9514, 0.3852, 0.7864], ["Ge", 0.0389, 0.6707, 0.6874], ["Mg", 0.2381, 0.7187, 0.9591], ["Mg", 0.6923, 0.6494, 0.9064], ["Ge", 0.21, 0.3038, 0.8009], ["Mg", 0.0003, 0.684, 0.5875], ["O", 0.2269, 0.2223, 0.699], ["O", 0.3867, 0.0245, 0.7093], ["Mg", 0.7056, 0.244, 0.8248], ["Mg", 0.8006, 0.2677, 0.5435], ["O", 0.5514, 0.1353, 0.6397], ["O", 0.2105, 0.0043, 0.9432], ["O", 0.7544, 0.6821, 0.4972], ["Mg", 0.8578, 0.7912, 0.9322], ["Mg", 0.4649, 0.8859, 0.6882], ["O", 0.953, 0.5017, 0.4945], ["Mg", 0.9029, 0.1501, 0.863], ["O", 0.1782, 0.4162, 0.6271], ["O", 0.0071, 0.6137, 0.6406], ["O", 0.5176, 0.5375, 0.4846], ["O", 0.1846, 0.7077, 0.6843], ["Mg", 0.7318, 0.9965, 0.7929], ["Mg", 0.8033, 0.1994, 0.9484], ["Mg", 0.8753, 0.4101, 0.876], ["O", 0.6364, 0.2332, 0.9621], ["O", 0.8689, 0.8972, 0.4743], ["O", 0.7675, 0.5443, 0.8621], ["O", 0.884, 0.3932, 0.576], ["Mg", 0.594, 0.4048, 0.515], ["Mg", 0.111, 0.9173, 0.8936], ["O", 0.7333, 0.3357, 0.4961], ["O", 0.1666, 0.3105, 0.85], ["O", 0.5051, 0.0379, 0.5588], ["O", 0.1901, 0.6386, 0.7685], ["O", 0.5354, 0.6296, 0.8796], ["O", 0.0177, 0.7661, 0.5345], ["O", 0.8347, 0.388, 0.7403], ["O", 0.7469, 0.1908, 0.5925], ["O", 0.9913, 0.0034, 0.5803], ["Mg", 0.0354, 0.7013, 0.7843], ["Mg", 0.4916, 0.5366, 0.9289], ["O", 0.0847, 0.5445, 0.563], ["Mg", 0.6217, 0.2732, 0.9053], ["Mg", 0.7075, 0.5448, 0.6026], ["Mg", 0.814, 0.5449, 0.5272], ["O", 0.6815, 0.1485, 0.774], ["Mg", 0.3558, 0.528, 0.5027], ["O", 0.6089, 0.1065, 0.4732], ["Mg", 0.4834, 0.1487, 0.5127], ["Mg", 0.301, 0.0388, 0.7634], ["O", 0.9797, 0.8106, 0.8931], ["O", 0.7514, 0.8973, 0.5652], ["O", 0.3117, 0.4892, 0.7126], ["Mg", 0.3469, 0.9205, 0.9117], ["Mg", 0.5852, 0.1666, 0.5847], ["Mg", 0.4629, 0.0853, 0.8528], ["O", 0.5023, 0.9459, 0.8857], ["O", 0.8872, 0.4202, 0.9809], ["Mg", 0.9664, 0.5478, 0.9502], ["O", 0.8302, 0.9295, 0.7503], ["O", 0.3525, 0.4095, 0.4594], ["Mg", 0.8521, 0.7901, 0.5286], ["O", 0.0467, 0.0259, 0.6621], ["O", 0.7115, 0.5993, 0.7854], ["O", 0.3211, 0.1762, 0.4968], ["O", 0.4389, 0.1128, 0.7934], ["O", 0.4865, 0.382, 0.9035], ["O", 0.8769, 0.2879, 0.8245], ["O", 0.5868, 0.6299, 0.9657], ["Mg", 0.256, 0.7632, 0.7346], ["O", 0.8034, 0.0427, 0.6521], ["O", 0.0137, 0.5259, 0.7117], ["O", 0.0928, 0.0082, 0.4955], ["O", 0.7917, 0.2779, 0.8968], ["Mg", 0.3396, 0.3294, 0.722], ["Mg", 0.164, 0.5007, 0.7386], ["Mg", 0.4452, 0.5817, 0.7308], ["Mg", 0.4766, 0.3862, 0.592], ["O", 0.8061, 0.0165, 0.8461], ["O", 0.2707, 0.9303, 0.5486], ["O", 0.3381, 0.5878, 0.9428], ["O", 0.6158, 0.8496, 0.8004], ["Mg", 0.7723, 0.8982, 0.6951], ["O", 0.0087, 0.5088, 0.8955], ["Ge", 0.8278, 0.6057, 0.8188], ["O", 0.3983, 0.8548, 0.6325], ["Mg", 0.4698, 0.7775, 0.7803], ["Mg", 0.988, 0.9668, 0.7333], ["O", 0.3092, 0.8747, 0.7778], ["O", 0.8536, 0.1172, 0.5244], ["Mg", 0.5617, 0.3594, 0.6763], ["Mg", 0.5923, 0.8998, 0.5455], ["O", 0.054, 0.0848, 0.8826], ["O", 0.5031, 0.7585, 0.5497], ["O", 0.1211, 0.7941, 0.8277], ["O", 0.6553, 0.521, 0.5487], ["Mg", 0.1976, 0.1343, 0.8565], ["Mg", 0.1076, 0.1765, 0.7406], ["Mg", 0.304, 0.5981, 0.8089], ["Mg", 0.7417, 0.7745, 0.7654], ["O", 0.2283, 0.7839, 0.905], ["Mg", 0.3424, 0.6642, 0.887], ["O", 0.4601, 0.6017, 0.7888], ["O", 0.3378, 0.3589, 0.7836], ["O", 0.2776, 0.68, 0.5038], ["Mg", 0.092, 0.6344, 0.5111], ["Mg", 0.1556, 0.4438, 0.8837], ["O", 0.1008, 0.2677, 0.5359], ["O", 0.6076, 0.1589, 0.8642], ["O", 0.6369, 0.8908, 0.4886], ["O", 0.4874, 0.251, 0.7207], ["Mg", 0.6682, 0.6232, 0.6819], ["Ge", 0.0091, 0.9245, 0.6262], ["Mg", 0.8591, 0.8597, 0.8554], ["O", 0.8979, 0.8512, 0.9838], ["O", 0.7014, 0.7582, 0.7095], ["Mg", 0.6756, 0.4583, 0.7559], ["O", 0.3933, 0.9253, 0.4766], ["O", 0.6241, 0.4027, 0.6224], ["O", 0.3482, 0.1799, 0.89], ["O", 0.1076, 0.3564, 0.7657], ["O", 0.1196, 0.604, 0.4545], ["Ge", 0.3661, 0.3016, 0.9195], ["O", 0.3376, 0.4322, 0.5511], ["O", 0.9474, 0.1485, 0.7281], ["O", 0.8938, 0.8399, 0.6415], ["O", 0.2341, 0.3694, 0.9285]]}, "definitions": "The barrier for holes is the channel's valence edge less the insulator's, and that for electrons is the insulator's conduction edge less the channel's. By our own rule, the glass's valence edge passes over one filled level for every 20 anions, which in oxides usually puts it 0.2 to 0.7 eV under the highest, and with nitrogen can put it further. Its conduction edge passes over up to as many empty levels that are spread over fewer than ten atoms.", "run_times": ["r²SCAN and HSE06 on the channel's crystal in our DFT code (8 atoms): 279 s on 16 vCPUs (AMD EPYC).", "melt, quench and vibrations of the glass with PET-MAD, 6 runs (128 atoms): 1,660 to 3,538 s each on 4 vCPUs (AMD EPYC, Intel Xeon).", "r²SCAN relaxation of the glass in our DFT code, 6 runs (128 atoms): 88 to 801 s each on 16 vCPUs (AMD EPYC, Intel Xeon).", "levels of the glass in our DFT code, once with HSE06 and twice with dielectric-dependent PBE0, 6 runs (128 atoms): 299 to 597 s each on 16 vCPUs (AMD EPYC, Intel Xeon).", "melt and quench of the insulator on the channel with PET-MAD, 10 runs (276 atoms): 666 to 2,208 s each on 16 vCPUs (AMD EPYC, Intel Xeon).", "r²SCAN relaxation of the stack in our DFT code, 10 runs (276 atoms): 274 to 683 s each on 16 vCPUs (AMD EPYC, Intel Xeon)."]}